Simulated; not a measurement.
{"formula": "Ba3Sr2Ir", "space_group": "C2/c", "property": "magnetic moments under pressure", "method": {"name": "r²SCAN+rVV10, from cells of slightly less and more volume with the shape and atoms relaxed, at 0 K", "program": "dft", "known_error": "In our tests of r²SCAN on three strongly magnetic metals, the net moment's fall with pressure was within 12% of the measured one in two of them, but three times too small in YFe₂, and in 29 crystals whose d ln m/d ln V was 1 or more, another meta-GGA found no magnetic order in half, and typically differed by a factor of two in the rest."}, "notes": ["Its molecules, chains or layers are only weakly bound to one another, so the modulus, and any slope per GPa, is rough.", "The values leave out spin–orbit coupling.", "The remaining notes are on the crystal's structure and ground state.", "r²SCAN+rVV10 can give a metal moments that are too large, or that the real one lacks, and can choose the wrong order."], "caution": "Some of these results are doubtful; see the notes after them.", "values": {"log_moment_slope_with_log_volume": -0.62, "hydrostatic_bulk_modulus_GPa": 12.5}, "structure": {"cell": {"a": 13.427, "b": 9.387, "c": 9.961, "beta": 107.95}, "sites": [["Ba", "4e", 0, 0.0974, 0.25], ["Ba", "8f", 0.0246, 0.3212, 0.95], ["Sr", "8f", 0.2323, 0.4269, 0.3443], ["Ir", "4e", 0, 0.4165, 0.25]], "relaxed_in": "r²SCAN+rVV10", "starting_structure": "a calculated one from the Alexandria database"}, "ground_state": {"method": "r²SCAN+rVV10", "program": "dft", "energy_above_hull_meV_per_atom": 60, "magnetic_order": "ferromagnetic", "kind_of_order_is_decided_in_this_method": false}, "notes_on_the_results": {"notes": ["With 2% less and more volume (steps of 0.02 in ln V), and the shape and atoms relaxed, in the same magnetic order, the pressure changes by +0.26 and −0.24 GPa, which is a bulk modulus of 12.5 GPa. Each 1% of volume changes a by 0.38%, b by 0.36% and c by 0.26%, and the angles too.", "The integral of the spin density's size, which is 0.26 μB per atom, changes by +1.31% when squeezed and by −1.19% when stretched, so d ln m/d ln V is −0.62. The net moment changes by +0.030 and −0.031 μB per formula unit.", "Its elastic constants didn't settle whether the structure is mechanically stable, and these results are for it with its symmetry kept.", "The remaining notes are on the crystal's structure and ground state.", "The magnetic order is undecided, since no order with opposed spins was tried."]}, "run_times": {"this_property": ["r²SCAN+rVV10 relaxation in a fixed cell, 9 runs (12 atoms, 180 k-points, spin-polarised): from 1.8 min (1 step) to 11 min (4 steps) on 16 vCPUs, summing to 46 min."]}}